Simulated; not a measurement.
{"material": "amorphous Ge₃₄Sb₂₀Te₃₀S₁₆", "family": "selector and phase-change alloys", "design": {"base": "Ge", "second": "Te", "second_percent": 30, "third": "Sb", "third_percent": 20, "fourth": "S", "fourth_percent": 16}, "nominal_atomic_percent": {"Ge": 34.0, "S": 16.0, "Sb": 20.0, "Te": 30.0}, "method": "One cell of this glass, which learned potentials quenched from the melt and DFT then relaxed. One cell's values scatter about the glass's. The melts were cooled under a load, which was chosen to bring six trial glasses near their measured densities. So fast a quench leaves more disorder than a real glass has, and the composition may really crystallise or unmix. VASP then calculated the cells in r²SCAN+rVV10 at one k-point, without spin. A cell counts as relaxed if no force is over 0.15 eV/Å. A learned potential proposes how the ions follow a strain or a field, and directions in which it slides are pinned. That can leave one cell's modulus a fifth too high. The moduli are Voigt's averages, an upper bound. Neighbours are counted within 0.4 Å of the sum of their covalent radii but not across four-membered rings, and their means are over the atoms. The mean bond length averages each kind of bond's median. The formation energy is from the elements' crystals and molecules, whose runs had their own cutoff and k-meshes, with no correction. The electrons' responses are plain r²SCAN's. The spectrum is of independent electrons on a finer mesh, with the empty bands raised by HSE06's shift. Tauc's line is fitted where α is 100,000 to 400,000 per cm. The index is at 1550 nm, from that spectrum alone. The index leaves out the defects' absorption, below the Tauc gap or under 0.25 eV in r²SCAN. A nearly gapless cell's index can be a fifth from the others'.", "check_against_measurements": {"summary": "Against measurements on chalcogenide films and glasses, this method's mean error, and its root-mean-square error in a change, were: density 3% low and 4% (32 cases, and 1 with no value); Young's modulus 14% low and 20% (32 cases); index 7% high and 11% (18 cases); dielectric constant κ 4% high and 24% (8 cases, and 2 with no value); Tauc gap 22% low and 29% (27 cases). Over amorphous materials of all sorts, they were 1% high and 2% for 50 bond lengths, and 1% high and 13% for 53 coordination numbers. Between like materials the Tauc gap did no better than predicting no change. There were too few cases to judge dielectric constant κ. No formation energy or thermal conductivity was compared.", "properties": {"density": {"bar": "met", "least_change_taken_as_resolved": "10%"}, "Young's modulus": {"bar": "missed, with an error in a change of 20%, against a bar of 13% and 44% for predicting no change", "least_change_taken_as_resolved": "22%"}, "refractive index": {"bar": "missed, with an error in a change of 11%, against a bar of 3.5% and 22% for predicting no change", "least_change_taken_as_resolved": "13%"}, "mean bond length": {"bar": "missed, with an error in a change of 2.7% among films, against a bar of 2% and 22% for predicting no change", "least_change_taken_as_resolved": "4%"}, "mean coordination number": {"bar": "missed, with an error in a change of 13% (15% among films), against a bar of 10% and 69% for predicting no change", "least_change_taken_as_resolved": "17%"}}, "failed": {"Tauc gap, between like materials": "an error in a change of 29%, against a bar of 9% and 24% for predicting no change"}}, "atoms_in_the_cell": {"Ge": 34, "S": 16, "Sb": 20, "Te": 30}, "density_g_per_cm3": 5.058, "youngs_modulus_gpa": 25.085, "mean_coordination": 2.96, "mean_bond_length_angstrom": 2.628, "formation_energy_ev_per_atom": -0.002, "static_dielectric_constant": 27.338, "refractive_index": 4.593, "tauc_gap_ev": 0.35, "bulk_modulus_gpa": 18.822, "shear_modulus_gpa": 9.815, "electronic_dielectric_constant": 16.404, "hse06_gap_between_levels_at_gamma_ev": 0.712, "failures": [], "structure_from_the_learned_potential": {"cubic_cell_side_angstrom": 14.391, "positions_angstrom": {"Ge": [[7.684, 8.43, 13.747], [0.806, 5.492, 7.308], [13.161, 3.168, 1.356], [5.49, 7.535, 2.21], [9.477, 3.951, 5.872], [11.08, 1.096, 12.21], [10.012, 6.892, 2.572], [0.372, 12.747, 11.768], [1.12, 10.686, 10.054], [2.41, 8.335, 1.099], [10.659, 14.192, 7.707], [1.11, 8.214, 13.409], [6.267, 1.564, 2.774], [12.771, 6.067, 13.748], [11.538, 8.713, 1.692], [1.238, 7.578, 6.03], [11.343, 3.36, 7.428], [13.546, 9.5, 12.778], [6.845, 5.82, 0.924], [2.862, 5.269, 8.85], [11.667, 8.286, 13.672], [7.074, 13.86, 9.6], [10.957, 7.337, 7.987], [3.881, 12.151, 11.222], [7.708, 2.18, 6.118], [6.217, 5.04, 13.004], [3.69, 6.319, 11.031], [12.639, 5.478, 7.405], [8.623, 12.81, 12.716], [9.735, 8.702, 12.243], [10.405, 9.878, 8.647], [7.311, 9.217, 2.636], [12.717, 2.566, 13.39], [10.579, 4.646, 3.757]], "S": [[13.719, 8.404, 2.095], [10.663, 2.97, 9.54], [11.201, 10.614, 2.764], [8.64, 7.971, 3.99], [4.52, 8.343, 0.323], [3.181, 12.0, 13.508], [2.125, 6.505, 2.353], [1.509, 0.027, 9.022], [11.734, 4.455, 12.663], [13.031, 5.413, 1.487], [2.828, 3.219, 9.823], [9.012, 6.461, 0.492], [8.423, 10.078, 0.831], [0.474, 6.15, 12.847], [8.795, 14.349, 11.027], [13.577, 9.5, 10.537]], "Sb": [[6.47, 14.12, 14.091], [13.686, 10.513, 3.412], [3.15, 13.208, 2.056], [14.121, 13.305, 4.886], [2.807, 10.89, 6.226], [14.242, 1.774, 9.484], [0.201, 11.59, 7.212], [7.85, 12.015, 6.415], [13.47, 9.184, 5.995], [9.484, 1.905, 0.942], [11.41, 2.169, 3.071], [8.062, 14.102, 2.127], [1.875, 0.264, 13.021], [8.556, 4.344, 9.892], [5.519, 9.769, 9.263], [3.626, 1.274, 8.564], [5.322, 11.567, 0.313], [3.964, 4.549, 4.953], [3.371, 7.297, 4.311], [0.567, 14.326, 1.209]], "Te": [[9.217, 0.198, 5.365], [7.682, 3.015, 12.384], [2.56, 8.642, 8.014], [4.753, 12.172, 7.836], [7.875, 9.342, 7.728], [2.492, 13.855, 4.839], [13.539, 11.785, 13.9], [5.362, 1.348, 5.209], [6.296, 6.708, 10.858], [2.923, 8.819, 11.659], [6.346, 11.014, 11.778], [4.882, 0.358, 11.078], [10.474, 6.763, 10.58], [2.388, 10.331, 2.796], [6.412, 11.284, 4.034], [3.646, 4.73, 13.129], [12.795, 1.218, 6.675], [5.036, 5.455, 7.392], [1.182, 2.542, 2.068], [0.647, 2.71, 12.246], [10.822, 11.638, 6.54], [4.38, 1.523, 0.988], [10.235, 11.077, 11.267], [6.975, 2.092, 8.619], [1.526, 3.434, 5.884], [12.694, 5.902, 4.822], [8.682, 6.035, 7.148], [12.683, 13.999, 10.542], [10.805, 13.873, 14.314], [7.437, 3.944, 2.745]]}}, "structure_relaxed_by_dft": {"cubic_cell_side_angstrom": 14.479, "positions_angstrom": {"Ge": [[7.858, 8.234, 13.888], [0.671, 5.593, 7.367], [13.304, 3.178, 1.38], [5.513, 7.571, 2.206], [9.457, 3.973, 5.858], [11.245, 1.062, 12.245], [10.117, 6.853, 2.552], [0.539, 12.735, 11.882], [1.143, 10.603, 10.111], [2.459, 8.478, 1.091], [10.512, 14.307, 7.903], [1.145, 8.29, 13.492], [6.499, 1.81, 2.746], [12.913, 6.059, 13.805], [11.634, 8.687, 1.718], [1.053, 7.68, 6.039], [11.337, 3.378, 7.422], [13.632, 9.53, 12.855], [6.917, 5.945, 0.803], [2.745, 5.278, 8.866], [11.771, 8.269, 13.768], [7.187, 13.532, 9.891], [10.848, 7.304, 8.099], [3.898, 12.25, 11.234], [7.773, 2.125, 6.119], [6.316, 5.115, 12.967], [3.666, 6.373, 11.0], [12.59, 5.522, 7.422], [8.854, 12.805, 12.971], [9.825, 8.63, 12.318], [10.31, 9.879, 8.684], [7.416, 9.184, 2.575], [12.863, 2.533, 13.51], [10.607, 4.658, 3.77]], "S": [[13.819, 8.461, 2.212], [10.712, 2.968, 9.551], [11.227, 10.612, 2.723], [8.651, 7.842, 3.953], [4.583, 8.56, 0.351], [3.247, 12.015, 13.497], [2.191, 6.56, 2.237], [1.564, 0.016, 9.248], [11.94, 4.426, 12.67], [13.088, 5.416, 1.479], [2.762, 3.198, 9.861], [9.199, 6.319, 0.467], [8.618, 9.922, 0.779], [0.56, 6.179, 12.991], [8.893, 14.33, 11.244], [13.651, 9.503, 10.61]], "Sb": [[6.633, 14.082, 14.149], [13.716, 10.598, 3.436], [3.723, 14.04, 2.386], [13.865, 13.453, 5.068], [2.671, 11.209, 6.132], [0.037, 1.868, 9.828], [0.029, 11.661, 7.264], [7.829, 12.18, 6.371], [13.361, 9.289, 6.025], [9.692, 1.898, 0.879], [11.513, 2.22, 3.105], [8.165, 14.278, 2.127], [2.11, 0.104, 13.192], [8.513, 4.173, 9.884], [5.492, 9.902, 9.196], [3.628, 1.246, 8.614], [5.027, 11.957, 0.78], [3.671, 4.603, 4.864], [3.149, 7.404, 4.335], [1.047, 14.391, 1.388]], "Te": [[9.381, 0.169, 5.372], [7.641, 2.957, 12.441], [2.602, 8.789, 7.874], [4.734, 12.332, 7.768], [7.81, 9.426, 7.638], [2.042, 14.151, 5.152], [13.708, 11.803, 14.003], [5.46, 1.429, 5.116], [6.278, 6.681, 10.716], [2.954, 8.885, 11.676], [6.418, 11.237, 11.546], [4.983, 0.332, 11.078], [10.577, 6.716, 10.689], [2.284, 10.483, 2.74], [6.584, 11.325, 3.928], [3.74, 4.87, 13.154], [12.794, 1.126, 7.048], [4.875, 5.302, 7.346], [1.334, 2.69, 1.928], [0.807, 2.632, 12.531], [10.76, 11.744, 6.672], [4.693, 1.863, 0.862], [10.221, 11.032, 11.348], [7.103, 1.946, 8.63], [1.272, 3.547, 5.871], [12.672, 5.999, 4.846], [8.57, 5.958, 7.218], [12.931, 14.059, 10.682], [11.048, 13.964, 14.426], [7.406, 4.23, 2.917]]}}, "run_times": ["melt and quench on a learned NEP in LAMMPS, and an anneal on PET-MAD-S 1.6, 6 runs (100 atoms): 1,198 to 1,235 s each on 4 vCPUs (AMD EPYC).", "r²SCAN+rVV10 relaxation in VASP, 6 runs (100 atoms): 806 to 2,701 s each on 16 vCPUs (AMD EPYC, Intel Xeon).", "r²SCAN response to a field in VASP, 2 runs (100 atoms): 3,920 to 4,290 s each on 16 vCPUs (AMD EPYC).", "r²SCAN+rVV10 force constants in VASP, 2 runs (100 atoms): 721 to 986 s each on 16 vCPUs (AMD EPYC).", "r²SCAN+rVV10 elastic constants in VASP, 6 runs (100 atoms): 1,183 to 1,726 s each on 16 vCPUs (AMD EPYC).", "HSE06 levels in VASP, 4 runs (100 atoms): 184 to 265 s each on 16 vCPUs (AMD EPYC).", "r²SCAN optical spectrum in VASP, 4 runs (100 atoms): 748 to 874 s each on 16 vCPUs (AMD EPYC).", "r²SCAN response to a field in VASP, with no result, 2 runs: 172 to 7,608 s each on 16 vCPUs (AMD EPYC)."]}